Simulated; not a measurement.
{"formula": "ScFe2", "space_group": "Fd-3m", "property": "surface energy and work function", "of": {"face": "(1 1 0)", "terminations": ["half a plane of Fe, with ScFe at 1.25 Å beneath it as cut", "half a plane of Fe, with ScFe at 1.24 Å beneath it as cut"]}, "method": {"name": "r²SCAN on a slab", "program": "dft", "known_error": "In our r²SCAN tests on four faces of Fe and Ni, work functions were 0.25 to 1.0 eV too low, and Fe's mean surface energy matched measurement; other magnets' are untested."}, "notes": ["The slab was started in the crystal's magnetic order, and no other was tried at the face.", "The surface stress is rough: in our test on one face of a metal, it went from 0.8 to 1.9 N/m with the mesh and the thickness.", "The moments are sizes, for each element's outermost atoms, however deep those lie. Each is within a sphere whose radius is about 0.4 of its atom's shortest bond, so a change in that bond at the face changes the value by that alone.", "The cut leaves half of one plane on each side, and a face that ends in a whole plane can have very different values.", "The cut breaks 39.9 Sc–Fe (2.92 Å), 17.1 Fe–Fe (2.49 Å) and 5.7 Sc–Sc (3.05 Å) bonds per nm², for the two new faces together.", "The slab's two sides differ, so its energy and stress are their means, and any pair of numbers is in the order of the terminations.", "The slab is bare and stoichiometric. A learned potential (PET-OMat) chose its cut and starting positions, from which r²SCAN relaxed it, with its middle held. A reconstruction may have been missed, and no other thickness was tried.", "The remaining notes are on the crystal's structure and ground state.", "r²SCAN can give a metal moments that are too large, or that the real one lacks, and can choose the wrong order."], "structure": {"origin_choice": 2, "cell": {"a": 7.04}, "sites": [["Sc", "8a", 0.125, 0.125, 0.125], ["Fe", "16d", 0.5, 0.5, 0.5]], "relaxed_in": "r²SCAN", "starting_structure": "a measured one from the Crystallography Open Database", "slab": {"atoms": 60, "thickness_A": 12.4, "surface_cell": {"a": 4.98, "b": 14.08, "gamma": 90.0}}}, "values": {"mean_surface_energy_J_per_m2": 2.09, "work_function_eV": [3.69, 3.75], "mean_tensile_surface_stress_averaged_over_directions_N_per_m": 0.6, "outer_atoms_move_out_from_slab_middle_A": [{"Fe": -0.11}, {"Fe": -0.14}], "moment_within_spheres_of_topmost_atoms_μB": [{"Fe": 2.91, "Sc": 0.64}, {"Fe": 2.83, "Sc": 0.62}], "their_moment_within_spheres_in_the_crystal_μB": [{"Fe": 2.46, "Sc": 0.75}, {"Fe": 2.46, "Sc": 0.75}]}, "ground_state": {"method": "r²SCAN", "program": "dft", "energy_above_hull_meV_per_atom": 0, "magnetic_order": "ferrimagnetic"}, "notes_on_the_results": {"notes": ["Another cut of this face gives 2.07 J/m², as the mean of its two sides.", "Another cut of this face gives 2.07 J/m²."]}, "run_times": {"this_property": ["The learned potential PET-OMat, first guess at the structure, which DFT may not use (6 atoms): 8 s on 4 vCPUs (AMD EPYC).", "The learned potential PET-OMat, screening and relaxations of candidate slabs, 3 runs (at most 96 atoms): from 23 s (1 face) to 85 s (7 faces) on 16 vCPUs (AMD EPYC), summing to 2.2 min.", "r²SCAN relaxation in a fixed cell, 7 runs (spin-polarised, cell with vacuum): from 34 s (18 atoms, 64 k-points, 4 steps) to 8.2 min (60 atoms, 24 k-points, 5 steps) on 16 vCPUs (AMD EPYC), summing to 21 min.", "r²SCAN single point, 11 runs (spin-polarised): from 38 s (18 atoms, 121 k-points, cell with vacuum) to 6.0 min (60 atoms, 44 k-points, cell with vacuum) on 16 vCPUs (AMD EPYC), summing to 27 min.", "r²SCAN single point, 3 runs (6 atoms, spin-polarised): from 74 s (1,936 k-points) to 2.3 min (2,376 k-points) on 4 vCPUs (AMD EPYC), summing to 5.0 min.", "Together these used 14 vCPU-hours.", "These runs were for 7 cuts of its faces together."]}}